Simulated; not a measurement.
{"series": "A radical breaks one of a surface atom's bonds (the etchant: F; the surface: Ge(100)-(2×1), with one H on each dimer atom; the site: 1; the atom's end groups at first: F; the atom that the radical attacks: the reacting one; the kind of bond: one to the solid; the earlier steps' gas: HF)", "what_changes": "the number of earlier steps on that atom, and where an atom has unlike bonds the one that breaks", "about": "These values are gathered from the members' own records, and the series may have further members that aren't given here. A pair of members is compared in the methods that have both. The methods disagree on it if two put it in opposite orders, each by more than any stated margin, and it's otherwise too close to tell if one is within that margin. Signs are counted likewise. A percentage is null where the mean size is within the margin. Agreement between methods doesn't show that they're right.", "quantities": [{"quantity": "the barrier from the lowest earlier minimum on the surface to the saddle, in eV", "methods_and_checks": [{"for": ["0, (*Ge)₂(*GeH)GeF, bond to *Ge (a back bond)", "2, (*Ge)GeF₃, bond to *Ge (a back bond)"], "about": "Plane-wave PAW DFT on slabs in the DFT code, with no zero-point terms. A learned potential proposed the structures, r²SCAN+rVV10 converged them, and any other method is a single point on those. For five abstractions of H from silanes and germane by H or Br atoms in the gas, whose measured activation energies are 0.03 to 0.22 eV, r²SCAN+rVV10 and HSE06-D3(BJ) gave no barrier, and CCSD(T) on r²SCAN+rVV10's paths was 67% too low, so all missed our mark. The highest step of one atom's removal didn't predict the measured activation energies of eight whole etches of Si and SiO₂, and missed our mark. Three of those, all by halogens or their atoms, had a stage for which no path to a stable product was found, and the other five were off by 0.8 eV on average (about 80%). RPBE has no dispersion term, so can put a state that dispersion binds, as it does a large adsorbed molecule, far too high. The methods' agreement is therefore also counted without it."}, {"for": ["0, (*Ge)₂(*GeH)GeF, bond to *GeH (a dimer bond)", "1, (*Ge)₂GeF₂, bond to *Ge (a back bond)"], "about": "Plane-wave PAW DFT on slabs in the DFT code, with no zero-point terms. A learned potential proposed the structures, r²SCAN+rVV10 converged them, and any other method is a single point on those. For five abstractions of H from silanes and germane by H or Br atoms in the gas, whose measured activation energies are 0.03 to 0.22 eV, r²SCAN+rVV10 and HSE06-D3(BJ) gave no barrier, and CCSD(T) on r²SCAN+rVV10's paths was 67% too low, so all missed our mark. The highest step of one atom's removal didn't predict the measured activation energies of eight whole etches of Si and SiO₂, and missed our mark. Three of those, all by halogens or their atoms, had a stage for which no path to a stable product was found, and the other five were off by 0.8 eV on average (about 80%). RPBE has no dispersion term, so can put a state that dispersion binds, as it does a large adsorbed molecule, far too high. The methods' agreement is therefore also counted without it. A value “on a cluster” is a hybrid's on the slab, corrected to the named method on a cluster that is cut from it, and so isn't independent of that hybrid's."}], "members": [{"member": "0, (*Ge)₂(*GeH)GeF, bond to *Ge (a back bond)", "note": "The etchant first binds elsewhere (Ge50–F81), so the path starts from there. One of its states has partly filled levels, and so no true spin state."}, {"member": "0, (*Ge)₂(*GeH)GeF, bond to *GeH (a dimer bond)", "note": "Its own record lists a doubt. One of its states has partly filled levels, and so no true spin state. Its saddle comes after the etchant has bound, which it did with no barrier. Its path was found by leading the etchant in along one line, and a free one may react elsewhere first.", "r²SCAN+rVV10": 0.22, "HSE06-D3(BJ)": 0.23, "rev-vdW-DF2": 0.2, "RPBE": 0.2}, {"member": "1, (*Ge)₂GeF₂, bond to *Ge (a back bond)", "note": "The etchant first binds elsewhere (Ge56–F83), so the path starts from there. One of its states has partly filled levels, and so no true spin state."}, {"member": "2, (*Ge)GeF₃, bond to *Ge (a back bond)", "note": "Its own record lists a doubt. One of its states has partly filled levels, and so no true spin state. Earlier steps left its group in a pit, and the value includes the relief of any strain there. Its saddle comes after the etchant has bound, which it did with no barrier. Its path was found by leading the etchant in along one line, and a free one may react elsewhere first.", "r²SCAN+rVV10": 0.36, "HSE06-D3(BJ)": 0.14, "rev-vdW-DF2": 0.45, "RPBE": 0.31}], "agreement": {"margin": 0.03, "all methods but RPBE": {"on_each_member's_sign": {"agree": 2, "disagree": 0}, "on_each_pair's_order": {"agree": 0, "disagree": 1}}, "all methods": {"on_each_member's_sign": {"agree": 2, "disagree": 0}, "on_each_pair's_order": {"agree": 0, "disagree": 1}}, "HSE06-D3(BJ) against r²SCAN+rVV10": {"on_each_member's_sign": {"agree": 2, "disagree": 0}, "on_each_pair's_order": {"agree": 0, "disagree": 1}, "mean_difference": -0.105, "mean_absolute_difference_as_percent_of_the_mean_size": 39.7, "mean_absolute_difference_in_changes_between_members_as_percent_of_their_mean_size": 164.3}, "rev-vdW-DF2 against r²SCAN+rVV10": {"on_each_member's_sign": {"agree": 2, "disagree": 0}, "on_each_pair's_order": {"agree": 1, "disagree": 0}, "mean_difference": 0.035, "mean_absolute_difference_as_percent_of_the_mean_size": 19.0, "mean_absolute_difference_in_changes_between_members_as_percent_of_their_mean_size": 78.6}, "RPBE against r²SCAN+rVV10": {"on_each_member's_sign": {"agree": 2, "disagree": 0}, "on_each_pair's_order": {"agree": 1, "disagree": 0}, "mean_difference": -0.035, "mean_absolute_difference_as_percent_of_the_mean_size": 12.1, "mean_absolute_difference_in_changes_between_members_as_percent_of_their_mean_size": 21.4}}}, {"quantity": "the largest rise on the whole way from the reactants to the products, any desorption included, in eV", "methods_and_checks": [{"for": ["0, (*Ge)₂(*GeH)GeF, bond to *Ge (a back bond)", "2, (*Ge)GeF₃, bond to *Ge (a back bond)"], "about": "Plane-wave PAW DFT on slabs in the DFT code, with no zero-point terms. A learned potential proposed the structures, r²SCAN+rVV10 converged them, and any other method is a single point on those. For five abstractions of H from silanes and germane by H or Br atoms in the gas, whose measured activation energies are 0.03 to 0.22 eV, r²SCAN+rVV10 and HSE06-D3(BJ) gave no barrier, and CCSD(T) on r²SCAN+rVV10's paths was 67% too low, so all missed our mark. The highest step of one atom's removal didn't predict the measured activation energies of eight whole etches of Si and SiO₂, and missed our mark. Three of those, all by halogens or their atoms, had a stage for which no path to a stable product was found, and the other five were off by 0.8 eV on average (about 80%). RPBE has no dispersion term, so can put a state that dispersion binds, as it does a large adsorbed molecule, far too high. The methods' agreement is therefore also counted without it."}, {"for": ["0, (*Ge)₂(*GeH)GeF, bond to *GeH (a dimer bond)", "1, (*Ge)₂GeF₂, bond to *Ge (a back bond)"], "about": "Plane-wave PAW DFT on slabs in the DFT code, with no zero-point terms. A learned potential proposed the structures, r²SCAN+rVV10 converged them, and any other method is a single point on those. For five abstractions of H from silanes and germane by H or Br atoms in the gas, whose measured activation energies are 0.03 to 0.22 eV, r²SCAN+rVV10 and HSE06-D3(BJ) gave no barrier, and CCSD(T) on r²SCAN+rVV10's paths was 67% too low, so all missed our mark. The highest step of one atom's removal didn't predict the measured activation energies of eight whole etches of Si and SiO₂, and missed our mark. Three of those, all by halogens or their atoms, had a stage for which no path to a stable product was found, and the other five were off by 0.8 eV on average (about 80%). RPBE has no dispersion term, so can put a state that dispersion binds, as it does a large adsorbed molecule, far too high. The methods' agreement is therefore also counted without it. A value “on a cluster” is a hybrid's on the slab, corrected to the named method on a cluster that is cut from it, and so isn't independent of that hybrid's."}], "members": [{"member": "0, (*Ge)₂(*GeH)GeF, bond to *Ge (a back bond)", "note": "The etchant first binds elsewhere (Ge50–F81), so the path starts from there. One of its states has partly filled levels, and so no true spin state."}, {"member": "0, (*Ge)₂(*GeH)GeF, bond to *GeH (a dimer bond)", "note": "Its own record lists a doubt. One of its states has partly filled levels, and so no true spin state. Its saddle comes after the etchant has bound, which it did with no barrier. Its path was found by leading the etchant in along one line, and a free one may react elsewhere first.", "r²SCAN+rVV10": 0.22, "HSE06-D3(BJ)": 0.23, "rev-vdW-DF2": 0.2, "RPBE": 0.2}, {"member": "1, (*Ge)₂GeF₂, bond to *Ge (a back bond)", "note": "The etchant first binds elsewhere (Ge56–F83), so the path starts from there. One of its states has partly filled levels, and so no true spin state."}, {"member": "2, (*Ge)GeF₃, bond to *Ge (a back bond)", "note": "Its own record lists a doubt. One of its states has partly filled levels, and so no true spin state. Earlier steps left its group in a pit, and the value includes the relief of any strain there. Its saddle comes after the etchant has bound, which it did with no barrier. Its path was found by leading the etchant in along one line, and a free one may react elsewhere first.", "r²SCAN+rVV10": 0.65, "HSE06-D3(BJ)": 0.38, "rev-vdW-DF2": 0.68, "RPBE": 0.31}], "agreement": {"margin": 0.03, "all methods but RPBE": {"on_each_member's_sign": {"agree": 2, "disagree": 0}, "on_each_pair's_order": {"agree": 1, "disagree": 0}}, "all methods": {"on_each_member's_sign": {"agree": 2, "disagree": 0}, "on_each_pair's_order": {"agree": 1, "disagree": 0}}, "HSE06-D3(BJ) against r²SCAN+rVV10": {"on_each_member's_sign": {"agree": 2, "disagree": 0}, "on_each_pair's_order": {"agree": 1, "disagree": 0}, "mean_difference": -0.13, "mean_absolute_difference_as_percent_of_the_mean_size": 32.2, "mean_absolute_difference_in_changes_between_members_as_percent_of_their_mean_size": 65.1}, "rev-vdW-DF2 against r²SCAN+rVV10": {"on_each_member's_sign": {"agree": 2, "disagree": 0}, "on_each_pair's_order": {"agree": 1, "disagree": 0}, "mean_difference": 0.005, "mean_absolute_difference_as_percent_of_the_mean_size": 5.7, "mean_absolute_difference_in_changes_between_members_as_percent_of_their_mean_size": 11.6}, "RPBE against r²SCAN+rVV10": {"on_each_member's_sign": {"agree": 2, "disagree": 0}, "on_each_pair's_order": {"agree": 1, "disagree": 0}, "mean_difference": -0.18, "mean_absolute_difference_as_percent_of_the_mean_size": 41.4, "mean_absolute_difference_in_changes_between_members_as_percent_of_their_mean_size": 74.4}}}, {"quantity": "the saddle's energy from the gas, in eV", "methods_and_checks": [{"for": ["0, (*Ge)₂(*GeH)GeF, bond to *Ge (a back bond)", "2, (*Ge)GeF₃, bond to *Ge (a back bond)"], "about": "Plane-wave PAW DFT on slabs in the DFT code, with no zero-point terms. A learned potential proposed the structures, r²SCAN+rVV10 converged them, and any other method is a single point on those. For five abstractions of H from silanes and germane by H or Br atoms in the gas, whose measured activation energies are 0.03 to 0.22 eV, r²SCAN+rVV10 and HSE06-D3(BJ) gave no barrier, and CCSD(T) on r²SCAN+rVV10's paths was 67% too low, so all missed our mark. The highest step of one atom's removal didn't predict the measured activation energies of eight whole etches of Si and SiO₂, and missed our mark. Three of those, all by halogens or their atoms, had a stage for which no path to a stable product was found, and the other five were off by 0.8 eV on average (about 80%). RPBE has no dispersion term, so can put a state that dispersion binds, as it does a large adsorbed molecule, far too high. The methods' agreement is therefore also counted without it."}, {"for": ["0, (*Ge)₂(*GeH)GeF, bond to *GeH (a dimer bond)", "1, (*Ge)₂GeF₂, bond to *Ge (a back bond)"], "about": "Plane-wave PAW DFT on slabs in the DFT code, with no zero-point terms. A learned potential proposed the structures, r²SCAN+rVV10 converged them, and any other method is a single point on those. For five abstractions of H from silanes and germane by H or Br atoms in the gas, whose measured activation energies are 0.03 to 0.22 eV, r²SCAN+rVV10 and HSE06-D3(BJ) gave no barrier, and CCSD(T) on r²SCAN+rVV10's paths was 67% too low, so all missed our mark. The highest step of one atom's removal didn't predict the measured activation energies of eight whole etches of Si and SiO₂, and missed our mark. Three of those, all by halogens or their atoms, had a stage for which no path to a stable product was found, and the other five were off by 0.8 eV on average (about 80%). RPBE has no dispersion term, so can put a state that dispersion binds, as it does a large adsorbed molecule, far too high. The methods' agreement is therefore also counted without it. A value “on a cluster” is a hybrid's on the slab, corrected to the named method on a cluster that is cut from it, and so isn't independent of that hybrid's."}], "members": [{"member": "0, (*Ge)₂(*GeH)GeF, bond to *Ge (a back bond)", "note": "The etchant first binds elsewhere (Ge50–F81), so the path starts from there. One of its states has partly filled levels, and so no true spin state."}, {"member": "0, (*Ge)₂(*GeH)GeF, bond to *GeH (a dimer bond)", "note": "Its own record lists a doubt. One of its states has partly filled levels, and so no true spin state. Its saddle comes after the etchant has bound, which it did with no barrier. Its path was found by leading the etchant in along one line, and a free one may react elsewhere first.", "r²SCAN+rVV10": -2.98, "HSE06-D3(BJ)": -2.54, "rev-vdW-DF2": -3.37, "RPBE": -2.91}, {"member": "1, (*Ge)₂GeF₂, bond to *Ge (a back bond)", "note": "The etchant first binds elsewhere (Ge56–F83), so the path starts from there. One of its states has partly filled levels, and so no true spin state."}, {"member": "2, (*Ge)GeF₃, bond to *Ge (a back bond)", "note": "Its own record lists a doubt. One of its states has partly filled levels, and so no true spin state. Earlier steps left its group in a pit, and the value includes the relief of any strain there. Its saddle comes after the etchant has bound, which it did with no barrier. Its path was found by leading the etchant in along one line, and a free one may react elsewhere first.", "r²SCAN+rVV10": -2.86, "HSE06-D3(BJ)": -2.59, "rev-vdW-DF2": -3.09, "RPBE": -2.73}], "agreement": {"margin": 0.03, "all methods but RPBE": {"on_each_member's_sign": {"agree": 2, "disagree": 0}, "on_each_pair's_order": {"agree": 0, "disagree": 1}}, "all methods": {"on_each_member's_sign": {"agree": 2, "disagree": 0}, "on_each_pair's_order": {"agree": 0, "disagree": 1}}, "HSE06-D3(BJ) against r²SCAN+rVV10": {"on_each_member's_sign": {"agree": 2, "disagree": 0}, "on_each_pair's_order": {"agree": 0, "disagree": 1}, "mean_difference": 0.355, "mean_absolute_difference_as_percent_of_the_mean_size": 12.2, "mean_absolute_difference_in_changes_between_members_as_percent_of_their_mean_size": 141.7}, "rev-vdW-DF2 against r²SCAN+rVV10": {"on_each_member's_sign": {"agree": 2, "disagree": 0}, "on_each_pair's_order": {"agree": 1, "disagree": 0}, "mean_difference": -0.31, "mean_absolute_difference_as_percent_of_the_mean_size": 10.6, "mean_absolute_difference_in_changes_between_members_as_percent_of_their_mean_size": 133.3}, "RPBE against r²SCAN+rVV10": {"on_each_member's_sign": {"agree": 2, "disagree": 0}, "on_each_pair's_order": {"agree": 1, "disagree": 0}, "mean_difference": 0.1, "mean_absolute_difference_as_percent_of_the_mean_size": 3.4, "mean_absolute_difference_in_changes_between_members_as_percent_of_their_mean_size": 50.0}}}, {"quantity": "the reaction energy, in eV", "methods_and_checks": [{"for": ["0, (*Ge)₂(*GeH)GeF, bond to *Ge (a back bond)", "2, (*Ge)GeF₃, bond to *Ge (a back bond)"], "about": "Plane-wave PAW DFT on slabs in the DFT code, with no zero-point terms. A learned potential proposed the structures, r²SCAN+rVV10 converged them, and any other method is a single point on those. For five abstractions of H from silanes and germane by H or Br atoms in the gas, whose measured activation energies are 0.03 to 0.22 eV, r²SCAN+rVV10 and HSE06-D3(BJ) gave no barrier, and CCSD(T) on r²SCAN+rVV10's paths was 67% too low, so all missed our mark. The highest step of one atom's removal didn't predict the measured activation energies of eight whole etches of Si and SiO₂, and missed our mark. Three of those, all by halogens or their atoms, had a stage for which no path to a stable product was found, and the other five were off by 0.8 eV on average (about 80%). RPBE has no dispersion term, so can put a state that dispersion binds, as it does a large adsorbed molecule, far too high. The methods' agreement is therefore also counted without it."}, {"for": ["0, (*Ge)₂(*GeH)GeF, bond to *GeH (a dimer bond)", "1, (*Ge)₂GeF₂, bond to *Ge (a back bond)"], "about": "Plane-wave PAW DFT on slabs in the DFT code, with no zero-point terms. A learned potential proposed the structures, r²SCAN+rVV10 converged them, and any other method is a single point on those. For five abstractions of H from silanes and germane by H or Br atoms in the gas, whose measured activation energies are 0.03 to 0.22 eV, r²SCAN+rVV10 and HSE06-D3(BJ) gave no barrier, and CCSD(T) on r²SCAN+rVV10's paths was 67% too low, so all missed our mark. The highest step of one atom's removal didn't predict the measured activation energies of eight whole etches of Si and SiO₂, and missed our mark. Three of those, all by halogens or their atoms, had a stage for which no path to a stable product was found, and the other five were off by 0.8 eV on average (about 80%). RPBE has no dispersion term, so can put a state that dispersion binds, as it does a large adsorbed molecule, far too high. The methods' agreement is therefore also counted without it. A value “on a cluster” is a hybrid's on the slab, corrected to the named method on a cluster that is cut from it, and so isn't independent of that hybrid's."}], "members": [{"member": "0, (*Ge)₂(*GeH)GeF, bond to *Ge (a back bond)", "note": "Its own record lists a doubt. One of its states has partly filled levels, and so no true spin state. It's to the lowest product found.", "r²SCAN+rVV10": -3.17, "HSE06-D3(BJ)": -2.89, "rev-vdW-DF2": -3.47, "RPBE": -2.99}, {"member": "0, (*Ge)₂(*GeH)GeF, bond to *GeH (a dimer bond)", "note": "Its own record lists a doubt. One of its states has partly filled levels, and so no true spin state.", "r²SCAN+rVV10": -3.4, "HSE06-D3(BJ)": -3.18, "rev-vdW-DF2": -3.54, "RPBE": -3.08, "ωB97M-V on a cluster": -3.34}, {"member": "1, (*Ge)₂GeF₂, bond to *Ge (a back bond)", "note": "Its own record lists a doubt. One of its states has partly filled levels, and so no true spin state.", "r²SCAN+rVV10": -3.2, "HSE06-D3(BJ)": -2.95, "rev-vdW-DF2": -3.47, "RPBE": -3.03, "ωB97M-V on a cluster": -3.07}, {"member": "2, (*Ge)GeF₃, bond to *Ge (a back bond)", "note": "Its own record lists a doubt. One of its states has partly filled levels, and so no true spin state. Earlier steps left its group in a pit, and the value includes the relief of any strain there.", "r²SCAN+rVV10": -2.57, "HSE06-D3(BJ)": -2.41, "rev-vdW-DF2": -2.87, "RPBE": -3.27}], "agreement": {"margin": 0.03, "all methods but RPBE and ωB97M-V on a cluster": {"on_each_member's_sign": {"agree": 4, "disagree": 0}, "on_each_pair's_order": {"agree": 5, "disagree": 0, "too_close_to_tell": 1}}, "all methods": {"on_each_member's_sign": {"agree": 4, "disagree": 0}, "on_each_pair's_order": {"agree": 2, "disagree": 3, "too_close_to_tell": 1}}, "HSE06-D3(BJ) against r²SCAN+rVV10": {"on_each_member's_sign": {"agree": 4, "disagree": 0}, "on_each_pair's_order": {"agree": 5, "disagree": 0, "too_close_to_tell": 1}, "mean_difference": 0.227, "mean_absolute_difference_as_percent_of_the_mean_size": 7.4, "mean_absolute_difference_in_changes_between_members_as_percent_of_their_mean_size": 15.5}, "rev-vdW-DF2 against r²SCAN+rVV10": {"on_each_member's_sign": {"agree": 4, "disagree": 0}, "on_each_pair's_order": {"agree": 5, "disagree": 0, "too_close_to_tell": 1}, "mean_difference": -0.253, "mean_absolute_difference_as_percent_of_the_mean_size": 8.2, "mean_absolute_difference_in_changes_between_members_as_percent_of_their_mean_size": 20.2}, "RPBE against r²SCAN+rVV10": {"on_each_member's_sign": {"agree": 4, "disagree": 0}, "on_each_pair's_order": {"agree": 2, "disagree": 3, "too_close_to_tell": 1}, "mean_difference": -0.0075, "mean_absolute_difference_as_percent_of_the_mean_size": 11.1, "mean_absolute_difference_in_changes_between_members_as_percent_of_their_mean_size": 121.8}, "ωB97M-V on a cluster against r²SCAN+rVV10": {"on_each_member's_sign": {"agree": 2, "disagree": 0}, "on_each_pair's_order": {"agree": 1, "disagree": 0}, "mean_difference": 0.095, "mean_absolute_difference_as_percent_of_the_mean_size": 2.9, "mean_absolute_difference_in_changes_between_members_as_percent_of_their_mean_size": 35.0}}}]}